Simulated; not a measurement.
{"formula": "SrAu2SnS4", "space_group": "I222", "property": "phonon spectrum", "method": {"name": "harmonic phonons by finite displacements in r²SCAN+rVV10", "program": "Our DFT code for the forces and phonopy 4.13 for the interpolation, with our own scripts for the force constants and sums", "known_error": "In our tests of r²SCAN, 11 of 136 crystals with a measured structure had an imaginary mode, and in 7 crystals whose lowest mode was at 20i to 73i cm⁻¹, VASP's lay within 9 cm⁻¹ of it."}, "notes": ["The force constants are from frozen waves at 5 distinct wavevectors, on a superlattice that is at least 12 Å across.", "The LO–TO splitting is from Born charges and ε∞ found by perturbation theory in our DFT code with r²SCAN.", "The optical frequencies at Γ are without the shift of the longitudinal modes.", "The zone's boundary is listed only where a wave doubles the cell.", "The dispersion's lines are in the reciprocal axes of the conventional cell, and run from Γ up to the wave that doubles the primitive cell. A point with * is interpolated, which is least sure for the lowest branches, and can make a real mode imaginary. At ζ = 0 the longitudinal modes have their shift for that direction.", "A negative frequency is an imaginary one.", "Wavevectors q are in the reciprocal axes of the conventional cell.", "The values leave out spin–orbit coupling."], "caution": "Some of these results are doubtful; see the notes after them.", "structure": {"cell": {"a": 6.514, "b": 7.61, "c": 8.038}, "sites": [["Sr", "2a", 0, 0, 0], ["Au", "4h", 0.5, 0.3048, 0], ["Sn", "2d", 0, 0.5, 0], ["S", "8k", 0.212, 0.3086, 0.83]], "relaxed_in": "r²SCAN+rVV10", "starting_structure": "a calculated one, made by putting other elements into a structure from the Materials Project or the Crystallography Open Database and relaxing it with the learned potential PET-OMat"}, "values": {"has_imaginary_modes": true, "most_imaginary_frequency_cm-1": -30, "most_imaginary_at": "q = (0, 0, 1)", "highest_frequency_cm-1": 355, "optical_frequencies_at_gamma_cm-1": [35, 44, 58, 65, 72, 73, 75, 111, 126, 154, 160, 181, 192, 303, 314, 314, 315, 316, 340, 341, 347], "highest_longitudinal_frequency_at_gamma_cm-1": 355, "frequencies_at_zone_boundary_cm-1": {"q = (0, 0, 1)": [-30, -20, 31, 44, 47, 54, 64, 75, 76, 79, 116, 141, 157, 163, 189, 198, 293, 310, 318, 323, 338, 339, 340, 347], "q = (1/2, 0, 1/2)": [-20, 21, 41, 43, 49, 51, 62, 67, 68, 69, 99, 134, 165, 175, 180, 188, 306, 312, 314, 322, 328, 341, 343, 346], "q = (1/2, 1/2, 0)": [19, 19, 39, 46, 53, 53, 63, 68, 70, 90, 101, 103, 166, 170, 188, 192, 302, 312, 320, 323, 326, 340, 342, 345], "q = (0, 1/2, 1/2)": [24, 29, 34, 37, 50, 50, 67, 70, 75, 100, 106, 113, 159, 161, 195, 197, 304, 308, 314, 320, 334, 334, 338, 351]}, "dispersion_cm-1": {"(ζ, 0, 0)": {"ζ = 0": [0, 0, 0, 35, 51, 58, 65, 72, 73, 75, 112, 126, 160, 163, 181, 192, 303, 314, 315, 316, 329, 341, 347, 352], "ζ = 1/4*": [-10, 22, 40, 42, 50, 57, 58, 63, 73, 74, 102, 128, 164, 166, 179, 191, 303, 309, 317, 321, 331, 341, 346, 349], "ζ = 1/2*": [-26, 33, 35, 48, 52, 54, 55, 57, 71, 74, 99, 133, 167, 170, 181, 188, 306, 308, 318, 326, 326, 340, 344, 346], "ζ = 3/4*": [-28, 14, 27, 43, 50, 53, 59, 68, 76, 77, 110, 139, 160, 167, 188, 193, 298, 313, 319, 320, 334, 335, 344, 348], "ζ = 1": [-30, -20, 31, 44, 47, 54, 64, 75, 76, 79, 116, 141, 157, 163, 189, 198, 293, 310, 318, 323, 338, 339, 340, 347]}, "(0, ζ, 0)": {"ζ = 0": [0, 0, 0, 35, 45, 58, 65, 73, 75, 75, 111, 127, 154, 160, 181, 224, 303, 314, 314, 315, 320, 340, 341, 355], "ζ = 1/4*": [8, 13, 28, 34, 46, 56, 66, 72, 75, 83, 112, 116, 155, 160, 185, 220, 302, 313, 314, 315, 325, 339, 341, 354], "ζ = 1/2*": [-14, 19, 36, 37, 47, 54, 67, 72, 75, 95, 107, 113, 157, 160, 189, 212, 298, 312, 316, 319, 331, 338, 340, 350], "ζ = 3/4*": [-27, 4, 33, 43, 45, 54, 65, 75, 75, 84, 115, 131, 157, 162, 189, 202, 294, 311, 318, 322, 337, 338, 339, 348], "ζ = 1": [-30, -20, 31, 44, 47, 54, 64, 75, 76, 79, 116, 141, 157, 163, 189, 198, 293, 310, 318, 323, 338, 339, 340, 347]}, "(0, 0, ζ)": {"ζ = 0": [0, 0, 0, 45, 52, 58, 65, 72, 74, 75, 111, 126, 154, 169, 181, 192, 303, 314, 315, 316, 330, 340, 342, 347], "ζ = 1/4*": [-14, 19, 22, 44, 47, 56, 64, 72, 73, 76, 111, 129, 156, 166, 186, 191, 306, 309, 314, 319, 332, 337, 341, 348], "ζ = 1/2*": [-9, 21, 27, 41, 48, 53, 64, 68, 75, 77, 113, 134, 159, 163, 190, 192, 302, 308, 315, 323, 334, 335, 340, 349], "ζ = 3/4*": [-22, 6, 25, 42, 49, 54, 64, 72, 77, 78, 115, 139, 158, 162, 189, 196, 295, 309, 318, 324, 336, 337, 340, 348], "ζ = 1": [-30, -20, 31, 44, 47, 54, 64, 75, 76, 79, 116, 141, 157, 163, 189, 198, 293, 310, 318, 323, 338, 339, 340, 347]}}, "density_of_states": {"bin_width_cm-1": 20, "percent_of_modes": [3, 7, 13, 13, 3, 5, 2, 2, 7, 8, 1, 0, 0, 0, 1, 13, 11, 9], "percent_imaginary": 2.3}, "mean_frequency_cm-1": null, "zero_point_energy_meV_per_atom": null, "vibrational_entropy_J_per_K_mol_atoms": null, "isochoric_heat_capacity_J_per_K_mol_atoms": null}, "ground_state": {"method": "r²SCAN+rVV10", "program": "our DFT code", "energy_above_hull_meV_per_atom": 57, "magnetic_order": "none"}, "notes_on_the_results": {"notes": ["There are imaginary modes at 2 of the 5 wavevectors that were calculated. The lowest calculated mode is 30i cm⁻¹ at the zone-boundary point q = (0, 0, 1). It has 79% of its kinetic energy on Sr and 18% on S, and moves the atoms mostly along c. Sr moves furthest. So the crystal would distort at 0 K, unless zero-point motion prevents it. Heat can make such a structure stable, which harmonic phonons can't show.", "The sums over the modes don't count as values, since they need every mode to be real. With every imaginary mode, which is 2.3% of all, taken as a real one of the same size, the sums over the zone give a mean frequency of 169 cm⁻¹, a zero-point energy of 31.4 meV per atom, and at 298 K an entropy of 40.2 and a heat capacity of 23.1 J/(K·mol of atoms). The lowest gap in the spectrum runs from 141 to 154 cm⁻¹.", "The remaining notes are on the crystal's structure and ground state.", "At its size, the gap in r²SCAN+rVV10 is typically 20 to 40% too narrow, by our tests, and can be under half the real one."]}, "run_times": {"this_property": ["Our DFT code, r²SCAN+rVV10 single point, 15 runs (8 atoms, 128 k-points): 17 to 29 s each on 4 vCPUs (AMD EPYC), summing to 6.6 min.", "Our DFT code, r²SCAN+rVV10 single point, 43 runs (16 atoms, 64 k-points): 10 to 23 s each on 16 vCPUs, summing to 11 min.", "Our DFT code, r²SCAN DFPT permittivity and Born charges with their ground state (8 atoms, 72 k-points, further k-points of its own for the field's response): 18 s on 16 vCPUs (AMD EPYC).", "phonopy, phonon spectrum and thermal properties from given force constants (8 atoms): 3 s on 4 vCPUs (AMD EPYC).", "phonopy, phonon density of states from given force constants (8 atoms): 2 s on 4 vCPUs (AMD EPYC).", "phonopy, phonon dispersion from given force constants (8 atoms): 1 s on 4 vCPUs (AMD EPYC).", "Together these used 3.5 vCPU-hours."]}}